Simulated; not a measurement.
{"formula": "Cd3ZnTe4", "space_group": "I-42m", "property": "Bader charges", "method": {"name": "r²SCAN+rVV10, with Bader's analysis of the density", "program": "our DFT code", "known_error": "In our tests on over 100 crystals, our DFT code's and VASP's mean charges of an element differed by 0.01 e in the median, and by about 0.3 e at most, in perchlorates, where our DFT code's match a calculation with all the electrons."}, "notes": ["A Bader charge is not an oxidation state: in a salt it's usually smaller, and in an alloy it also counts how the atoms share the space.", "Our own script averages the atoms' charges, and gives any maximum of the density on a bond between two like atoms of a non-metal or metalloid to those atoms.", "The values leave out spin–orbit coupling.", "The remaining notes are on the crystal's structure and ground state.", "The gap in r²SCAN+rVV10 is typically 20 to 30% too narrow, by our tests.", "With spin–orbit coupling a gap in r²SCAN+rVV10 is usually too narrow, so it needn't be nearer the real one than the gap without."], "structure": {"cell": {"a": 6.41, "c": 12.792}, "sites": [["Cd", "2a", 0, 0, 0], ["Cd", "4d", 0, 0.5, 0.25], ["Zn", "2b", 0, 0, 0.5], ["Te", "8i", 0.2377, 0.2377, 0.3802]], "relaxed_in": "r²SCAN+rVV10", "starting_structure": "a calculated one from the Alexandria database"}, "values": {"mean_charges_e": {"Cd": 0.6, "Zn": 0.61, "Te": -0.6}, "mean_basin_volumes_Å3": {"Cd": 24.4, "Zn": 17.1, "Te": 43.1}}, "ground_state": {"method": "r²SCAN+rVV10", "program": "our DFT code", "energy_above_hull_meV_per_atom": 4, "magnetic_order": "none"}, "run_times": {"this_property": ["Our DFT code, r²SCAN+rVV10 single point with Bader charges (8 atoms, 147 k-points): 34 s on 4 vCPUs (Intel Xeon)."]}}